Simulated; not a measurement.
{"material": "amorphous Al₀.₇Sc₀.₃O₁.₂₉N₀.₁₄ on GaN", "family": "amorphous insulators on GaN and silicon carbide", "design": {"channel": "GaN", "host": "Al", "guest": "Sc", "share": 0.3, "nitrogen": 0.1}, "what": "one periodic stack of amorphous Al₀.₇Sc₀.₃O₁.₂₉N₀.₁₄ and GaN(0001), with two interfaces", "formula": "Al35Ga120Sc15H18N128O72", "method": "Quenched from the melt with the learned potential PET-MAD, and partly relaxed in r²SCAN with the channel's inner planes held. The barriers use this stack's line-up, HSE06 edges for the channel, and dielectric-dependent PBE0 edges for the vibrating glass. The channel is two mirrored halves, whose backs are capped with hydrogen and face each other across a gap.", "check_against_measurements": {"summary": "Barriers for holes were compared with 18 photoemission values from three groups, mostly of simple oxides on GaN. A change of insulator within one group's values was 0.63 eV off, against 1.03 eV for predicting no change, but among the metal oxides alone it was hardly better than predicting no change. Barriers for electrons failed the same check (1.6 eV off, no better than no change), and oxynitrides, the interface's own dipole and the other properties are unchecked.", "properties": {"barrier for holes": {"bar": "missed, with an error in a change of 0.63 eV, where 0.5 was allowed and predicting no change gives 1.03", "least_change_taken_as_resolved": "0.65 eV"}}, "failed": {"barrier for electrons": "an error in a change of 1.63 eV, against a bar of 0.50 and 1.60 for predicting no change"}}, "known_limit": "Against 12 measured cases on GaN and SiC, ten of this method's conduction edges were within about 0.8 eV, as often high as low. MgO's was about 3 eV too low, and that of an oxide of Al and Ti 1.5 eV too high. So a change in the barrier for electrons between insulators was no better than predicting none.", "caveats": ["By our own rule, a cell is partly crystallised if its cations' strongest Bragg peak is over half a perfect crystal's. Glassy ones have 0.15 to 0.4 of it, and some lie between.", "The hybrid's gaps of these glasses can miss those of real films by about 2 eV either way. Silica's is 9.9 eV against a measured 8.9 (Afanas'ev and Stesmans, 2000), and MgO's barriers on GaN are 2.3 eV for holes and 0.1 for electrons, against a measured 1.2 and 2.8 (Supardan and colleagues, 2019)."], "against_photoemission": "This very pair wasn't compared. In the check's Al₂O₃ on GaN, the insulator's conduction edge over the channel's valence edge is 0.13 eV above the median of 3 series of measurements (whose values span 0.8 eV), and the barrier for holes is within 0.1 eV of the median of 2 series of measurements (whose values span 0.8 eV). Nitrogen moves the valence edge, and this design may miss by another amount.", "quench_ps": 13.8, "partly_crystallised": false, "strongest_bragg_peak_of_the_cations": 0.218, "barriers_ev": {"electrons": 1.456, "holes": 1.358}, "r2scan_gap_at_one_k_point_ev": 2.031, "largest_force_left_ev_angstrom": 0.079, "structure_from_learned_potential": {"lattice_angstrom": [[9.567, 5.524, 0.0], [-9.567, 5.524, 0.0], [0.0, 0.0, 46.115]], "sites_fractional": [["Ga", 0.0043, 0.5104, 0.6071], ["Ga", 0.1676, 0.8409, 0.6071], ["Ga", 0.9972, 0.0051, 0.6082], ["Ga", 0.1687, 0.3398, 0.6109], ["Ga", 0.3339, 0.6693, 0.6082], ["Ga", 0.3387, 0.174, 0.6075], ["Ga", 0.5053, 0.5046, 0.6087], ["Ga", 0.667, 0.8393, 0.6077], ["Ga", 0.5008, 0.0022, 0.6063], ["Ga", 0.6675, 0.3364, 0.6113], ["Ga", 0.8365, 0.6753, 0.6093], ["Ga", 0.8365, 0.1722, 0.6055], ["N", 0.1719, 0.6762, 0.5937], ["N", 0.3356, 0.0059, 0.5936], ["N", 0.1677, 0.1716, 0.5963], ["N", 0.3361, 0.5032, 0.5951], ["N", 0.4999, 0.8348, 0.5937], ["N", 0.5049, 0.3367, 0.5938], ["N", 0.6711, 0.6751, 0.595], ["N", 0.8333, 0.0034, 0.5932], ["N", 0.667, 0.1711, 0.5945], ["N", 0.8322, 0.5046, 0.5955], ["N", 0.0006, 0.84, 0.594], ["N", 0.0039, 0.3412, 0.5943], ["Ga", 0.1678, 0.6681, 0.5517], ["Ga", 0.3335, 0.0008, 0.5517], ["Ga", 0.1669, 0.1677, 0.5529], ["Ga", 0.3338, 0.5001, 0.5527], ["Ga", 0.4998, 0.8329, 0.5517], ["Ga", 0.5014, 0.3339, 0.5522], ["Ga", 0.6674, 0.6676, 0.5525], ["Ga", 0.8332, 0.9997, 0.5515], ["Ga", 0.6664, 0.1681, 0.5521], ["Ga", 0.8323, 0.5001, 0.5528], ["Ga", 0.9996, 0.8337, 0.552], ["Ga", 0.0015, 0.3349, 0.5521], ["N", 0.0, 0.5, 0.5382], ["N", 0.1667, 0.8333, 0.5382], ["N", 0.0, 0.0, 0.5382], ["N", 0.1667, 0.3333, 0.5382], ["N", 0.3333, 0.6667, 0.5382], ["N", 0.3333, 0.1667, 0.5382], ["N", 0.5, 0.5, 0.5382], ["N", 0.6667, 0.8333, 0.5382], ["N", 0.5, 0.0, 0.5382], ["N", 0.6667, 0.3333, 0.5382], ["N", 0.8333, 0.6667, 0.5382], ["N", 0.8333, 0.1667, 0.5382], ["Ga", 0.0, 0.5, 0.4958], ["Ga", 0.1667, 0.8333, 0.4958], ["Ga", 0.0, 0.0, 0.4958], ["Ga", 0.1667, 0.3333, 0.4958], ["Ga", 0.3333, 0.6667, 0.4958], ["Ga", 0.3333, 0.1667, 0.4958], ["Ga", 0.5, 0.5, 0.4958], ["Ga", 0.6667, 0.8333, 0.4958], ["Ga", 0.5, 0.0, 0.4958], ["Ga", 0.6667, 0.3333, 0.4958], ["Ga", 0.8333, 0.6667, 0.4958], ["Ga", 0.8333, 0.1667, 0.4958], ["N", 0.1667, 0.6667, 0.4819], ["N", 0.3333, 1.0, 0.4819], ["N", 0.1667, 0.1667, 0.4819], ["N", 0.3333, 0.5, 0.4819], ["N", 0.5, 0.8333, 0.4819], ["N", 0.5, 0.3333, 0.4819], ["N", 0.6667, 0.6667, 0.4819], ["N", 0.8333, 1.0, 0.4819], ["N", 0.6667, 0.1667, 0.4819], ["N", 0.8333, 0.5, 0.4819], ["N", 0.0, 0.8333, 0.4819], ["N", 1.0, 0.3333, 0.4819], ["Ga", 0.1667, 0.6667, 0.4395], ["Ga", 0.3333, 1.0, 0.4395], ["Ga", 0.1667, 0.1667, 0.4395], ["Ga", 0.3333, 0.5, 0.4395], ["Ga", 0.5, 0.8333, 0.4395], ["Ga", 0.5, 0.3333, 0.4395], ["Ga", 0.6667, 0.6667, 0.4395], ["Ga", 0.8333, 1.0, 0.4395], ["Ga", 0.6667, 0.1667, 0.4395], ["Ga", 0.8333, 0.5, 0.4395], ["Ga", 0.0, 0.8333, 0.4395], ["Ga", 1.0, 0.3333, 0.4395], ["N", 0.0, 0.5, 0.4256], ["N", 0.1667, 0.8333, 0.4256], ["N", 0.0, 0.0, 0.4256], ["N", 0.1667, 0.3333, 0.4256], ["N", 0.3333, 0.6667, 0.4256], ["N", 0.3333, 0.1667, 0.4256], ["N", 0.5, 0.5, 0.4256], ["N", 0.6667, 0.8333, 0.4256], ["N", 0.5, 0.0, 0.4256], ["N", 0.6667, 0.3333, 0.4256], ["N", 0.8333, 0.6667, 0.4256], ["N", 0.8333, 0.1667, 0.4256], ["Ga", 0.0, 0.5, 0.3831], ["Ga", 0.1667, 0.8333, 0.3831], ["Ga", 0.0, 0.0, 0.3831], ["Ga", 0.1667, 0.3333, 0.3831], ["Ga", 0.3333, 0.6667, 0.3831], ["Ga", 0.3333, 0.1667, 0.3831], ["Ga", 0.5, 0.5, 0.3831], ["Ga", 0.6667, 0.8333, 0.3831], ["Ga", 0.5, 0.0, 0.3831], ["Ga", 0.6667, 0.3333, 0.3831], ["Ga", 0.8333, 0.6667, 0.3831], ["Ga", 0.8333, 0.1667, 0.3831], ["N", 0.1667, 0.6667, 0.3693], ["N", 0.3333, 1.0, 0.3693], ["N", 0.1667, 0.1667, 0.3693], ["N", 0.3333, 0.5, 0.3693], ["N", 0.5, 0.8333, 0.3693], ["N", 0.5, 0.3333, 0.3693], ["N", 0.6667, 0.6667, 0.3693], ["N", 0.8333, 1.0, 0.3693], ["N", 0.6667, 0.1667, 0.3693], ["N", 0.8333, 0.5, 0.3693], ["N", 0.0, 0.8333, 0.3693], ["N", 1.0, 0.3333, 0.3693], ["H", 0.3333, 1.0, 0.3472], ["H", 0.1667, 0.1667, 0.3472], ["H", 0.3333, 0.5, 0.3472], ["H", 0.5, 0.8333, 0.3472], ["H", 0.6667, 0.6667, 0.3472], ["H", 0.6667, 0.1667, 0.3472], ["H", 0.8333, 0.5, 0.3472], ["H", 0.0, 0.8333, 0.3472], ["H", 1.0, 0.3333, 0.3472], ["Ga", 0.0014, 0.4929, 0.0014], ["Ga", 0.1659, 0.8265, 0.0019], ["Ga", 0.9979, 0.9921, 0.9958], ["Ga", 0.1707, 0.3347, 0.9994], ["Ga", 0.3353, 0.6639, 0.0042], ["Ga", 0.3428, 0.1627, 0.9991], ["Ga", 0.5039, 0.4946, 0.0007], ["Ga", 0.6703, 0.8351, 0.9999], ["Ga", 0.502, 0.9912, 0.0012], ["Ga", 0.6702, 0.3255, 0.0013], ["Ga", 0.8395, 0.6629, 0.999], ["Ga", 0.8376, 0.1576, 0.9981], ["N", 0.1659, 0.6591, 0.0158], ["N", 0.3349, 0.9954, 0.0142], ["N", 0.1715, 0.1636, 0.0105], ["N", 0.3377, 0.4963, 0.0144], ["N", 0.5013, 0.8285, 0.0159], ["N", 0.5051, 0.3304, 0.0143], ["N", 0.6704, 0.664, 0.0121], ["N", 0.8405, 0.9982, 0.0143], ["N", 0.6704, 0.1573, 0.014], ["N", 0.8341, 0.4957, 0.0142], ["N", 0.0018, 0.832, 0.0137], ["N", 0.0019, 0.3258, 0.0139], ["Ga", 0.166, 0.6656, 0.0574], ["Ga", 0.3337, 0.9998, 0.0564], ["Ga", 0.1666, 0.1653, 0.0547], ["Ga", 0.3336, 0.4987, 0.0568], ["Ga", 0.501, 0.8336, 0.0573], ["Ga", 0.5005, 0.3328, 0.0565], ["Ga", 0.6677, 0.6669, 0.0555], ["Ga", 0.835, 0.0007, 0.0559], ["Ga", 0.6679, 0.1651, 0.0562], ["Ga", 0.8334, 0.5, 0.0563], ["Ga", 0.9998, 0.8341, 0.0559], ["Ga", 0.9998, 0.3317, 0.0561], ["N", 0.0, 0.5, 0.0702], ["N", 0.1667, 0.8333, 0.0702], ["N", 0.0, 0.0, 0.0702], ["N", 0.1667, 0.3333, 0.0702], ["N", 0.3333, 0.6667, 0.0702], ["N", 0.3333, 0.1667, 0.0702], ["N", 0.5, 0.5, 0.0702], ["N", 0.6667, 0.8333, 0.0702], ["N", 0.5, 0.0, 0.0702], ["N", 0.6667, 0.3333, 0.0702], ["N", 0.8333, 0.6667, 0.0702], ["N", 0.8333, 0.1667, 0.0702], ["Ga", 0.0, 0.5, 0.1126], ["Ga", 0.1667, 0.8333, 0.1126], ["Ga", 0.0, 0.0, 0.1126], ["Ga", 0.1667, 0.3333, 0.1126], ["Ga", 0.3333, 0.6667, 0.1126], ["Ga", 0.3333, 0.1667, 0.1126], ["Ga", 0.5, 0.5, 0.1126], ["Ga", 0.6667, 0.8333, 0.1126], ["Ga", 0.5, 0.0, 0.1126], ["Ga", 0.6667, 0.3333, 0.1126], ["Ga", 0.8333, 0.6667, 0.1126], ["Ga", 0.8333, 0.1667, 0.1126], ["N", 0.1667, 0.6667, 0.1265], ["N", 0.3333, 1.0, 0.1265], ["N", 0.1667, 0.1667, 0.1265], ["N", 0.3333, 0.5, 0.1265], ["N", 0.5, 0.8333, 0.1265], ["N", 0.5, 0.3333, 0.1265], ["N", 0.6667, 0.6667, 0.1265], ["N", 0.8333, 1.0, 0.1265], ["N", 0.6667, 0.1667, 0.1265], ["N", 0.8333, 0.5, 0.1265], ["N", 0.0, 0.8333, 0.1265], ["N", 1.0, 0.3333, 0.1265], ["Ga", 0.1667, 0.6667, 0.169], ["Ga", 0.3333, 1.0, 0.169], ["Ga", 0.1667, 0.1667, 0.169], ["Ga", 0.3333, 0.5, 0.169], ["Ga", 0.5, 0.8333, 0.169], ["Ga", 0.5, 0.3333, 0.169], ["Ga", 0.6667, 0.6667, 0.169], ["Ga", 0.8333, 1.0, 0.169], ["Ga", 0.6667, 0.1667, 0.169], ["Ga", 0.8333, 0.5, 0.169], ["Ga", 0.0, 0.8333, 0.169], ["Ga", 1.0, 0.3333, 0.169], ["N", 0.0, 0.5, 0.1828], ["N", 0.1667, 0.8333, 0.1828], ["N", 0.0, 0.0, 0.1828], ["N", 0.1667, 0.3333, 0.1828], ["N", 0.3333, 0.6667, 0.1828], ["N", 0.3333, 0.1667, 0.1828], ["N", 0.5, 0.5, 0.1828], ["N", 0.6667, 0.8333, 0.1828], ["N", 0.5, 0.0, 0.1828], ["N", 0.6667, 0.3333, 0.1828], ["N", 0.8333, 0.6667, 0.1828], ["N", 0.8333, 0.1667, 0.1828], ["Ga", 0.0, 0.5, 0.2253], ["Ga", 0.1667, 0.8333, 0.2253], ["Ga", 0.0, 0.0, 0.2253], ["Ga", 0.1667, 0.3333, 0.2253], ["Ga", 0.3333, 0.6667, 0.2253], ["Ga", 0.3333, 0.1667, 0.2253], ["Ga", 0.5, 0.5, 0.2253], ["Ga", 0.6667, 0.8333, 0.2253], ["Ga", 0.5, 0.0, 0.2253], ["Ga", 0.6667, 0.3333, 0.2253], ["Ga", 0.8333, 0.6667, 0.2253], ["Ga", 0.8333, 0.1667, 0.2253], ["N", 0.1667, 0.6667, 0.2392], ["N", 0.3333, 1.0, 0.2392], ["N", 0.1667, 0.1667, 0.2392], ["N", 0.3333, 0.5, 0.2392], ["N", 0.5, 0.8333, 0.2392], ["N", 0.5, 0.3333, 0.2392], ["N", 0.6667, 0.6667, 0.2392], ["N", 0.8333, 1.0, 0.2392], ["N", 0.6667, 0.1667, 0.2392], ["N", 0.8333, 0.5, 0.2392], ["N", 0.0, 0.8333, 0.2392], ["N", 1.0, 0.3333, 0.2392], ["H", 0.3333, 1.0, 0.2613], ["H", 0.1667, 0.1667, 0.2613], ["H", 0.3333, 0.5, 0.2613], ["H", 0.5, 0.8333, 0.2613], ["H", 0.6667, 0.6667, 0.2613], ["H", 0.6667, 0.1667, 0.2613], ["H", 0.8333, 0.5, 0.2613], ["H", 0.0, 0.8333, 0.2613], ["H", 1.0, 0.3333, 0.2613], ["O", 0.4439, 0.368, 0.6983], ["Al", 0.8521, 0.4516, 0.845], ["O", 0.1218, 0.5482, 0.79], ["N", 0.7718, 0.7166, 0.7991], ["Al", 0.9005, 0.8112, 0.936], ["O", 0.8017, 0.9149, 0.7006], ["O", 0.9302, 0.0934, 0.9055], ["O", 0.863, 0.1743, 0.9561], ["O", 0.9542, 0.9821, 0.6486], ["O", 0.9878, 0.6991, 0.7623], ["O", 0.9084, 0.8781, 0.8607], ["Al", 0.9526, 0.8149, 0.7825], ["O", 0.3447, 0.6687, 0.9632], ["Sc", 0.7305, 0.8058, 0.8364], ["Al", 0.9057, 0.085, 0.7606], ["O", 0.8754, 0.6731, 0.9595], ["Sc", 0.1997, 0.7715, 0.7731], ["Al", 0.5074, 0.3448, 0.6641], ["O", 0.6662, 0.8827, 0.9635], ["O", 0.7106, 0.4108, 0.8187], ["O", 0.7778, 0.0308, 0.8517], ["Al", 0.7625, 0.2338, 0.6689], ["Al", 0.8124, 0.0023, 0.6655], ["Al", 0.3433, 0.015, 0.6612], ["O", 0.419, 0.0529, 0.9086], ["O", 0.4105, 0.8008, 0.7572], ["Sc", 0.884, 0.5249, 0.7411], ["N", 0.0591, 0.9031, 0.7015], ["Sc", 0.3799, 0.5124, 0.8717], ["O", 0.4062, 0.183, 0.9601], ["O", 0.9391, 0.6247, 0.8553], ["O", 0.6532, 0.8679, 0.6481], ["O", 0.2568, 0.9791, 0.7539], ["N", 0.5589, 0.6969, 0.8622], ["Sc", 0.5437, 0.9616, 0.7822], ["Al", 0.9277, 0.0426, 0.8698], ["O", 0.4681, 0.9714, 0.6466], ["O", 0.6362, 0.929, 0.9081], ["O", 0.3878, 0.3048, 0.7525], ["Sc", 0.854, 0.5239, 0.6684], ["O", 0.4859, 0.1337, 0.7882], ["Al", 0.9096, 0.2542, 0.7142], ["O", 0.1913, 0.3694, 0.9583], ["N", 0.9719, 0.9841, 0.9547], ["O", 0.6744, 0.2868, 0.9624], ["O", 0.2739, 0.1943, 0.801], ["Al", 0.6833, 0.5217, 0.7957], ["O", 0.4592, 0.1564, 0.846], ["O", 0.829, 0.1532, 0.6451], ["O", 0.0284, 0.5546, 0.6459], ["Al", 0.7843, 0.9767, 0.9358], ["O", 0.2693, 0.5358, 0.7077], ["O", 0.7166, 0.9965, 0.7545], ["Al", 0.3258, 0.8084, 0.9484], ["Al", 0.3107, 0.8929, 0.8896], ["O", 0.3527, 0.8563, 0.8089], ["Al", 0.0102, 0.7957, 0.8707], ["N", 0.7409, 0.1151, 0.6981], ["Sc", 0.6335, 0.0617, 0.8804], ["O", 0.9615, 0.3769, 0.8344], ["O", 0.2649, 0.5882, 0.8509], ["O", 0.7299, 0.3035, 0.8656], ["O", 0.9823, 0.4692, 0.9621], ["Al", 0.0129, 0.8675, 0.6639], ["O", 0.2706, 0.2397, 0.9171], ["N", 0.0173, 0.1725, 0.7261], ["O", 0.3781, 0.1808, 0.6478], ["Al", 0.2111, 0.9059, 0.7179], ["O", 0.5002, 0.8234, 0.7009], ["O", 0.9272, 0.3791, 0.6866], ["Sc", 0.1573, 0.5077, 0.669], ["Al", 0.428, 0.3211, 0.9376], ["Sc", 0.357, 0.1702, 0.8825], ["Al", 0.1415, 0.4883, 0.8243], ["Al", 0.5958, 0.2209, 0.8199], ["O", 0.5103, 0.511, 0.7948], ["O", 0.8637, 0.4504, 0.9164], ["O", 0.1651, 0.3605, 0.65], ["O", 0.3581, 0.9995, 0.6971], ["O", 0.031, 0.1647, 0.8427], ["O", 0.9425, 0.9444, 0.7593], ["Sc", 0.2575, 0.3447, 0.7191], ["Al", 0.5943, 0.7514, 0.9017], ["O", 0.1729, 0.8987, 0.6458], ["O", 0.9429, 0.3736, 0.7444], ["O", 0.4469, 0.9024, 0.8667], ["O", 0.6818, 0.1888, 0.9172], ["O", 0.2283, 0.405, 0.7586], ["Sc", 0.0183, 0.6372, 0.9351], ["Al", 0.2034, 0.2439, 0.8308], ["O", 0.7029, 0.4645, 0.7613], ["O", 0.4683, 0.9707, 0.9606], ["O", 0.5826, 0.8114, 0.8044], ["O", 0.4266, 0.5913, 0.9127], ["Al", 0.6064, 0.6948, 0.78], ["O", 0.9581, 0.2117, 0.7886], ["Al", 0.874, 0.1868, 0.8249], ["O", 0.8812, 0.7021, 0.6493], ["Al", 0.3516, 0.1452, 0.7697], ["O", 0.9903, 0.7718, 0.9091], ["O", 0.2491, 0.7533, 0.9139], ["O", 0.7774, 0.5325, 0.7073], ["Al", 0.0678, 0.3871, 0.7701], ["O", 0.3401, 0.6795, 0.649], ["O", 0.4681, 0.47, 0.9597], ["Al", 0.8349, 0.3192, 0.9448], ["Al", 0.6701, 0.9488, 0.7166], ["Sc", 0.0813, 0.1785, 0.9359], ["O", 0.541, 0.4944, 0.6459], ["Sc", 0.4321, 0.7683, 0.8377], ["Al", 0.3375, 0.3792, 0.7835], ["O", 0.5424, 0.339, 0.9084], ["O", 0.6975, 0.1399, 0.8134], ["O", 0.583, 0.6518, 0.7434], ["O", 0.1078, 0.8751, 0.8034], ["Al", 0.3488, 0.5261, 0.9474], ["Al", 0.5256, 0.1315, 0.9417], ["Al", 0.3472, 0.7121, 0.7234], ["Sc", 0.2833, 0.981, 0.8262], ["N", 0.2004, 0.9388, 0.8674], ["Al", 0.4873, 0.8315, 0.6623], ["O", 0.2287, 0.396, 0.8132], ["Al", 0.9675, 0.9767, 0.719], ["Al", 0.7022, 0.3463, 0.9004], ["N", 0.679, 0.3335, 0.6539], ["Sc", 0.5917, 0.4893, 0.7283], ["O", 0.7531, 0.7953, 0.9187], ["O", 0.1712, 0.791, 0.9633], ["O", 0.1968, 0.736, 0.7257], ["O", 0.3196, 0.3119, 0.8599]]}, "structure_after_r2scan": {"lattice_angstrom": [[9.567, 5.524, 0.0], [-9.567, 5.524, 0.0], [0.0, 0.0, 46.115]], "sites_fractional": [["Ga", 0.002, 0.5096, 0.6073], ["Ga", 0.1653, 0.8407, 0.6073], ["Ga", 0.9944, 0.0046, 0.6087], ["Ga", 0.1667, 0.3396, 0.6109], ["Ga", 0.3319, 0.669, 0.6082], ["Ga", 0.3363, 0.1734, 0.6075], ["Ga", 0.5031, 0.5042, 0.6088], ["Ga", 0.6652, 0.8394, 0.6082], ["Ga", 0.4982, 0.0014, 0.6066], ["Ga", 0.665, 0.3353, 0.6112], ["Ga", 0.8348, 0.6746, 0.6092], ["Ga", 0.8348, 0.1718, 0.6055], ["N", 0.1697, 0.6759, 0.594], ["N", 0.3336, 0.0054, 0.5937], ["N", 0.1654, 0.1709, 0.5965], ["N", 0.3343, 0.5033, 0.5951], ["N", 0.4982, 0.8347, 0.5939], ["N", 0.5026, 0.3365, 0.5939], ["N", 0.6692, 0.6749, 0.5953], ["N", 0.8313, 0.003, 0.5933], ["N", 0.6648, 0.1701, 0.5946], ["N", 0.8303, 0.5042, 0.5954], ["N", 0.9988, 0.8402, 0.5941], ["N", 0.0022, 0.3411, 0.5943], ["Ga", 0.1676, 0.6681, 0.5519], ["Ga", 0.3333, 0.0008, 0.5517], ["Ga", 0.1664, 0.1676, 0.553], ["Ga", 0.3335, 0.5, 0.5528], ["Ga", 0.4997, 0.833, 0.5518], ["Ga", 0.5012, 0.3338, 0.5522], ["Ga", 0.6672, 0.6677, 0.5527], ["Ga", 0.833, 0.9996, 0.5516], ["Ga", 0.666, 0.1679, 0.5522], ["Ga", 0.832, 0.5001, 0.5528], ["Ga", 0.9994, 0.834, 0.5521], ["Ga", 0.0014, 0.3349, 0.5522], ["N", 0.0, 0.5, 0.5382], ["N", 0.1667, 0.8333, 0.5382], ["N", 0.0, 0.0, 0.5382], ["N", 0.1667, 0.3333, 0.5382], ["N", 0.3333, 0.6667, 0.5382], ["N", 0.3333, 0.1667, 0.5382], ["N", 0.5, 0.5, 0.5382], ["N", 0.6667, 0.8333, 0.5382], ["N", 0.5, 0.0, 0.5382], ["N", 0.6667, 0.3333, 0.5382], ["N", 0.8333, 0.6667, 0.5382], ["N", 0.8333, 0.1667, 0.5382], ["Ga", 0.0, 0.5, 0.4958], ["Ga", 0.1667, 0.8333, 0.4958], ["Ga", 0.0, 0.0, 0.4958], ["Ga", 0.1667, 0.3333, 0.4958], ["Ga", 0.3333, 0.6667, 0.4958], ["Ga", 0.3333, 0.1667, 0.4958], ["Ga", 0.5, 0.5, 0.4958], ["Ga", 0.6667, 0.8333, 0.4958], ["Ga", 0.5, 0.0, 0.4958], ["Ga", 0.6667, 0.3333, 0.4958], ["Ga", 0.8333, 0.6667, 0.4958], ["Ga", 0.8333, 0.1667, 0.4958], ["N", 0.1667, 0.6667, 0.4819], ["N", 0.3333, 1.0, 0.4819], ["N", 0.1667, 0.1667, 0.4819], ["N", 0.3333, 0.5, 0.4819], ["N", 0.5, 0.8333, 0.4819], ["N", 0.5, 0.3333, 0.4819], ["N", 0.6667, 0.6667, 0.4819], ["N", 0.8333, 1.0, 0.4819], ["N", 0.6667, 0.1667, 0.4819], ["N", 0.8333, 0.5, 0.4819], ["N", 0.0, 0.8333, 0.4819], ["N", 1.0, 0.3333, 0.4819], ["Ga", 0.1667, 0.6667, 0.4395], ["Ga", 0.3333, 1.0, 0.4395], ["Ga", 0.1667, 0.1667, 0.4395], ["Ga", 0.3333, 0.5, 0.4395], ["Ga", 0.5, 0.8333, 0.4395], ["Ga", 0.5, 0.3333, 0.4395], ["Ga", 0.6667, 0.6667, 0.4395], ["Ga", 0.8333, 1.0, 0.4395], ["Ga", 0.6667, 0.1667, 0.4395], ["Ga", 0.8333, 0.5, 0.4395], ["Ga", 0.0, 0.8333, 0.4395], ["Ga", 1.0, 0.3333, 0.4395], ["N", 0.0, 0.5, 0.4256], ["N", 0.1667, 0.8333, 0.4256], ["N", 0.0, 0.0, 0.4256], ["N", 0.1667, 0.3333, 0.4256], ["N", 0.3333, 0.6667, 0.4256], ["N", 0.3333, 0.1667, 0.4256], ["N", 0.5, 0.5, 0.4256], ["N", 0.6667, 0.8333, 0.4256], ["N", 0.5, 0.0, 0.4256], ["N", 0.6667, 0.3333, 0.4256], ["N", 0.8333, 0.6667, 0.4256], ["N", 0.8333, 0.1667, 0.4256], ["Ga", 0.0, 0.5, 0.3831], ["Ga", 0.1667, 0.8333, 0.3831], ["Ga", 0.0, 0.0, 0.3831], ["Ga", 0.1667, 0.3333, 0.3831], ["Ga", 0.3333, 0.6667, 0.3831], ["Ga", 0.3333, 0.1667, 0.3831], ["Ga", 0.5, 0.5, 0.3831], ["Ga", 0.6667, 0.8333, 0.3831], ["Ga", 0.5, 0.0, 0.3831], ["Ga", 0.6667, 0.3333, 0.3831], ["Ga", 0.8333, 0.6667, 0.3831], ["Ga", 0.8333, 0.1667, 0.3831], ["N", 0.1667, 0.6667, 0.3693], ["N", 0.3333, 1.0, 0.3693], ["N", 0.1667, 0.1667, 0.3693], ["N", 0.3333, 0.5, 0.3693], ["N", 0.5, 0.8333, 0.3693], ["N", 0.5, 0.3333, 0.3693], ["N", 0.6667, 0.6667, 0.3693], ["N", 0.8333, 1.0, 0.3693], ["N", 0.6667, 0.1667, 0.3693], ["N", 0.8333, 0.5, 0.3693], ["N", 0.0, 0.8333, 0.3693], ["N", 1.0, 0.3333, 0.3693], ["H", 0.3333, 1.0, 0.3472], ["H", 0.1667, 0.1667, 0.3472], ["H", 0.3333, 0.5, 0.3472], ["H", 0.5, 0.8333, 0.3472], ["H", 0.6667, 0.6667, 0.3472], ["H", 0.6667, 0.1667, 0.3472], ["H", 0.8333, 0.5, 0.3472], ["H", 0.0, 0.8333, 0.3472], ["H", 1.0, 0.3333, 0.3472], ["Ga", 0.9989, 0.4926, 0.0013], ["Ga", 0.1634, 0.826, 0.0019], ["Ga", 0.9946, 0.9907, 0.9958], ["Ga", 0.1674, 0.3337, 0.9996], ["Ga", 0.333, 0.6636, 0.0042], ["Ga", 0.3399, 0.1618, 0.999], ["Ga", 0.5009, 0.4939, 0.0005], ["Ga", 0.668, 0.8358, 1.0], ["Ga", 0.4998, 0.9902, 0.0008], ["Ga", 0.6676, 0.325, 0.0013], ["Ga", 0.8367, 0.6622, 0.9991], ["Ga", 0.835, 0.157, 0.9979], ["N", 0.1637, 0.6585, 0.0157], ["N", 0.3331, 0.9952, 0.0141], ["N", 0.1691, 0.163, 0.0104], ["N", 0.3352, 0.4958, 0.0144], ["N", 0.4988, 0.828, 0.0159], ["N", 0.5025, 0.3299, 0.0141], ["N", 0.6676, 0.664, 0.0119], ["N", 0.8387, 0.9984, 0.0144], ["N", 0.6683, 0.1566, 0.0138], ["N", 0.8317, 0.495, 0.0143], ["N", 0.9994, 0.8311, 0.0138], ["N", 0.9992, 0.3254, 0.0139], ["Ga", 0.1657, 0.6656, 0.0573], ["Ga", 0.3335, 0.9998, 0.0563], ["Ga", 0.1662, 0.1651, 0.0546], ["Ga", 0.3333, 0.4988, 0.0567], ["Ga", 0.5007, 0.8337, 0.0572], ["Ga", 0.5003, 0.3328, 0.0564], ["Ga", 0.6673, 0.6669, 0.0554], ["Ga", 0.8348, 0.0008, 0.0559], ["Ga", 0.6676, 0.1647, 0.0561], ["Ga", 0.8331, 0.5, 0.0563], ["Ga", 0.9996, 0.834, 0.0559], ["Ga", 0.9994, 0.3316, 0.0561], ["N", 0.0, 0.5, 0.0702], ["N", 0.1667, 0.8333, 0.0702], ["N", 0.0, 0.0, 0.0702], ["N", 0.1667, 0.3333, 0.0702], ["N", 0.3333, 0.6667, 0.0702], ["N", 0.3333, 0.1667, 0.0702], ["N", 0.5, 0.5, 0.0702], ["N", 0.6667, 0.8333, 0.0702], ["N", 0.5, 0.0, 0.0702], ["N", 0.6667, 0.3333, 0.0702], ["N", 0.8333, 0.6667, 0.0702], ["N", 0.8333, 0.1667, 0.0702], ["Ga", 0.0, 0.5, 0.1126], ["Ga", 0.1667, 0.8333, 0.1126], ["Ga", 0.0, 0.0, 0.1126], ["Ga", 0.1667, 0.3333, 0.1126], ["Ga", 0.3333, 0.6667, 0.1126], ["Ga", 0.3333, 0.1667, 0.1126], ["Ga", 0.5, 0.5, 0.1126], ["Ga", 0.6667, 0.8333, 0.1126], ["Ga", 0.5, 0.0, 0.1126], ["Ga", 0.6667, 0.3333, 0.1126], ["Ga", 0.8333, 0.6667, 0.1126], ["Ga", 0.8333, 0.1667, 0.1126], ["N", 0.1667, 0.6667, 0.1265], ["N", 0.3333, 1.0, 0.1265], ["N", 0.1667, 0.1667, 0.1265], ["N", 0.3333, 0.5, 0.1265], ["N", 0.5, 0.8333, 0.1265], ["N", 0.5, 0.3333, 0.1265], ["N", 0.6667, 0.6667, 0.1265], ["N", 0.8333, 1.0, 0.1265], ["N", 0.6667, 0.1667, 0.1265], ["N", 0.8333, 0.5, 0.1265], ["N", 0.0, 0.8333, 0.1265], ["N", 1.0, 0.3333, 0.1265], ["Ga", 0.1667, 0.6667, 0.169], ["Ga", 0.3333, 1.0, 0.169], ["Ga", 0.1667, 0.1667, 0.169], ["Ga", 0.3333, 0.5, 0.169], ["Ga", 0.5, 0.8333, 0.169], ["Ga", 0.5, 0.3333, 0.169], ["Ga", 0.6667, 0.6667, 0.169], ["Ga", 0.8333, 1.0, 0.169], ["Ga", 0.6667, 0.1667, 0.169], ["Ga", 0.8333, 0.5, 0.169], ["Ga", 0.0, 0.8333, 0.169], ["Ga", 1.0, 0.3333, 0.169], ["N", 0.0, 0.5, 0.1828], ["N", 0.1667, 0.8333, 0.1828], ["N", 0.0, 0.0, 0.1828], ["N", 0.1667, 0.3333, 0.1828], ["N", 0.3333, 0.6667, 0.1828], ["N", 0.3333, 0.1667, 0.1828], ["N", 0.5, 0.5, 0.1828], ["N", 0.6667, 0.8333, 0.1828], ["N", 0.5, 0.0, 0.1828], ["N", 0.6667, 0.3333, 0.1828], ["N", 0.8333, 0.6667, 0.1828], ["N", 0.8333, 0.1667, 0.1828], ["Ga", 0.0, 0.5, 0.2253], ["Ga", 0.1667, 0.8333, 0.2253], ["Ga", 0.0, 0.0, 0.2253], ["Ga", 0.1667, 0.3333, 0.2253], ["Ga", 0.3333, 0.6667, 0.2253], ["Ga", 0.3333, 0.1667, 0.2253], ["Ga", 0.5, 0.5, 0.2253], ["Ga", 0.6667, 0.8333, 0.2253], ["Ga", 0.5, 0.0, 0.2253], ["Ga", 0.6667, 0.3333, 0.2253], ["Ga", 0.8333, 0.6667, 0.2253], ["Ga", 0.8333, 0.1667, 0.2253], ["N", 0.1667, 0.6667, 0.2392], ["N", 0.3333, 1.0, 0.2392], ["N", 0.1667, 0.1667, 0.2392], ["N", 0.3333, 0.5, 0.2392], ["N", 0.5, 0.8333, 0.2392], ["N", 0.5, 0.3333, 0.2392], ["N", 0.6667, 0.6667, 0.2392], ["N", 0.8333, 1.0, 0.2392], ["N", 0.6667, 0.1667, 0.2392], ["N", 0.8333, 0.5, 0.2392], ["N", 0.0, 0.8333, 0.2392], ["N", 1.0, 0.3333, 0.2392], ["H", 0.3333, 1.0, 0.2613], ["H", 0.1667, 0.1667, 0.2613], ["H", 0.3333, 0.5, 0.2613], ["H", 0.5, 0.8333, 0.2613], ["H", 0.6667, 0.6667, 0.2613], ["H", 0.6667, 0.1667, 0.2613], ["H", 0.8333, 0.5, 0.2613], ["H", 0.0, 0.8333, 0.2613], ["H", 1.0, 0.3333, 0.2613], ["O", 0.4355, 0.3626, 0.6984], ["Al", 0.8374, 0.4449, 0.8447], ["O", 0.1074, 0.541, 0.7901], ["N", 0.7575, 0.7085, 0.7988], ["Al", 0.8901, 0.8069, 0.936], ["O", 0.7938, 0.9088, 0.7008], ["O", 0.9169, 0.0868, 0.9054], ["O", 0.8606, 0.1761, 0.9559], ["O", 0.9478, 0.9806, 0.649], ["O", 0.9754, 0.6914, 0.7621], ["O", 0.8936, 0.8716, 0.8607], ["Al", 0.9392, 0.8066, 0.7823], ["O", 0.3384, 0.6667, 0.9631], ["Sc", 0.7165, 0.7977, 0.836], ["Al", 0.8939, 0.0785, 0.7606], ["O", 0.867, 0.6703, 0.9596], ["Sc", 0.187, 0.764, 0.7733], ["Al", 0.5003, 0.3427, 0.6643], ["O", 0.6614, 0.8904, 0.9642], ["O", 0.6962, 0.4036, 0.8185], ["O", 0.762, 0.0247, 0.8518], ["Al", 0.7563, 0.2311, 0.6688], ["Al", 0.8063, 0.0035, 0.6663], ["Al", 0.3368, 0.0129, 0.6616], ["O", 0.4112, 0.0496, 0.9081], ["O", 0.3972, 0.7929, 0.7577], ["Sc", 0.8702, 0.5154, 0.7414], ["N", 0.0512, 0.8985, 0.7017], ["Sc", 0.3665, 0.5049, 0.8717], ["O", 0.3972, 0.1806, 0.9596], ["O", 0.925, 0.6183, 0.8551], ["O", 0.6479, 0.8685, 0.6483], ["O", 0.244, 0.9712, 0.7539], ["N", 0.5461, 0.6892, 0.8622], ["Sc", 0.5307, 0.9561, 0.7822], ["Al", 0.9117, 0.0356, 0.8696], ["O", 0.462, 0.9701, 0.6468], ["O", 0.6235, 0.9231, 0.9079], ["O", 0.3713, 0.2967, 0.7525], ["Sc", 0.8478, 0.5216, 0.6688], ["O", 0.4694, 0.1262, 0.7885], ["Al", 0.9011, 0.2487, 0.7142], ["O", 0.184, 0.3666, 0.9586], ["N", 0.9648, 0.9806, 0.9546], ["O", 0.6666, 0.2836, 0.9625], ["O", 0.2579, 0.1867, 0.8009], ["Al", 0.668, 0.5139, 0.7955], ["O", 0.4457, 0.1508, 0.8458], ["O", 0.8269, 0.1548, 0.6449], ["O", 0.022, 0.5498, 0.6462], ["Al", 0.7732, 0.972, 0.9351], ["O", 0.2623, 0.5315, 0.708], ["O", 0.7047, 0.9911, 0.7543], ["Al", 0.317, 0.8049, 0.9481], ["Al", 0.2993, 0.8889, 0.8895], ["O", 0.3393, 0.8497, 0.8088], ["Al", 0.9961, 0.7893, 0.8705], ["N", 0.7358, 0.1072, 0.6969], ["Sc", 0.619, 0.0569, 0.8805], ["O", 0.9466, 0.37, 0.8344], ["O", 0.2514, 0.5804, 0.851], ["O", 0.7166, 0.2968, 0.8657], ["O", 0.9742, 0.4679, 0.9621], ["Al", 0.0062, 0.8656, 0.664], ["O", 0.2599, 0.2385, 0.917], ["N", 0.0071, 0.1663, 0.7262], ["O", 0.3723, 0.1785, 0.6479], ["Al", 0.2027, 0.9009, 0.7178], ["O", 0.4912, 0.8203, 0.7012], ["O", 0.9168, 0.3758, 0.6875], ["Sc", 0.1543, 0.5079, 0.6691], ["Al", 0.4178, 0.3183, 0.9372], ["Sc", 0.3451, 0.1657, 0.8821], ["Al", 0.1268, 0.4815, 0.8245], ["Al", 0.5814, 0.2141, 0.8196], ["O", 0.4954, 0.5033, 0.7949], ["O", 0.8546, 0.4464, 0.9162], ["O", 0.161, 0.3607, 0.65], ["O", 0.3512, 0.9981, 0.6975], ["O", 0.0148, 0.1571, 0.8425], ["O", 0.9313, 0.9383, 0.7595], ["Sc", 0.2486, 0.3407, 0.7196], ["Al", 0.5824, 0.7458, 0.9017], ["O", 0.1672, 0.8967, 0.646], ["O", 0.9298, 0.3649, 0.7447], ["O", 0.4337, 0.8966, 0.8663], ["O", 0.6729, 0.1855, 0.9174], ["O", 0.2162, 0.4014, 0.7586], ["Sc", 0.0093, 0.6343, 0.935], ["Al", 0.1869, 0.2363, 0.8305], ["O", 0.6883, 0.4573, 0.7612], ["O", 0.4582, 0.9678, 0.9605], ["O", 0.5695, 0.8052, 0.8045], ["O", 0.4154, 0.586, 0.9127], ["Al", 0.5915, 0.6874, 0.7801], ["O", 0.9438, 0.2043, 0.7886], ["Al", 0.8588, 0.1798, 0.8248], ["O", 0.8763, 0.6995, 0.6492], ["Al", 0.3352, 0.1372, 0.7697], ["O", 0.9766, 0.7656, 0.9089], ["O", 0.2396, 0.7496, 0.9138], ["O", 0.7672, 0.5282, 0.7074], ["Al", 0.0549, 0.3799, 0.7704], ["O", 0.3352, 0.6792, 0.649], ["O", 0.46, 0.467, 0.9596], ["Al", 0.827, 0.3173, 0.9447], ["Al", 0.662, 0.942, 0.7166], ["Sc", 0.0684, 0.175, 0.936], ["O", 0.531, 0.4912, 0.6463], ["Sc", 0.4177, 0.7615, 0.8374], ["Al", 0.3225, 0.372, 0.7834], ["O", 0.532, 0.3349, 0.9082], ["O", 0.6826, 0.1327, 0.8131], ["O", 0.568, 0.6459, 0.7436], ["O", 0.0941, 0.8659, 0.8034], ["Al", 0.3405, 0.523, 0.9475], ["Al", 0.5164, 0.1285, 0.9416], ["Al", 0.3384, 0.7071, 0.7236], ["Sc", 0.2697, 0.9743, 0.826], ["N", 0.1871, 0.9339, 0.8676], ["Al", 0.4819, 0.831, 0.6627], ["O", 0.2119, 0.3878, 0.8129], ["Al", 0.9592, 0.9711, 0.7192], ["Al", 0.6923, 0.3424, 0.9004], ["N", 0.6727, 0.3313, 0.6539], ["Sc", 0.583, 0.4873, 0.7279], ["O", 0.7406, 0.7911, 0.9195], ["O", 0.163, 0.7876, 0.9633], ["O", 0.188, 0.731, 0.7251], ["O", 0.3038, 0.3041, 0.8595]]}, "definitions": "The barrier for holes is the channel's valence edge less the insulator's, and that for electrons is the insulator's conduction edge less the channel's. By our own rule, the glass's valence edge passes over one filled level for every 20 anions, which in oxides usually puts it 0.2 to 0.7 eV under the highest, and with nitrogen can put it further. Its conduction edge passes over up to as many empty levels that are spread over fewer than ten atoms.", "run_times": ["r²SCAN and HSE06 on the channel's crystal (4 atoms): 11 s on 16 vCPUs (Intel Xeon).", "melt, quench and vibrations of the glass with PET-MAD, 6 runs (119 atoms): 2,479 to 2,746 s each on 4 vCPUs (AMD EPYC).", "r²SCAN relaxation of the glass in the DFT code, 6 runs (119 atoms): 122 to 340 s each on 16 vCPUs (AMD EPYC, Intel Xeon).", "levels of the glass in the DFT code, once with HSE06 and twice with dielectric-dependent PBE0, 6 runs (119 atoms): 233 to 469 s each on 16 vCPUs (AMD EPYC, Intel Xeon).", "melt and quench of the insulator on the channel with PET-MAD, 10 runs (298 atoms): 1,016 to 2,719 s each on 16 vCPUs (AMD EPYC, Intel Xeon).", "r²SCAN relaxation of the stack in the DFT code, 10 runs (388 atoms): 263 to 767 s each on 16 vCPUs (AMD EPYC, Intel Xeon)."]}